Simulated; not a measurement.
{"formula": "K2AgVS4", "space_group": "Fddd", "property": "the gap in a hybrid whose share of exact exchange follows the crystal's screening", "method": {"name": "a dielectric-dependent hybrid, starting from the crystal as relaxed in r²SCAN+rVV10", "program": "dft", "run_in": "DD-r²SCANH with spin–orbit coupling", "in_general": "DD-r²SCANH is r²SCAN with a share 1/ε∞ of exact exchange at every range. Elements beyond Ni bring spin–orbit coupling, except beside some lanthanides. Zero-point motion, narrowing wide gaps by up to 1 eV, is omitted. Allowing for both, over 39 solids (Riemelmoser et al., 2026, Nat. Commun. 17, 8323) its mean error was 0.1 eV for gaps under 4.5 eV and 0.4 above. HSE06 rivals it only below 2 eV. The DFT code gives the permittivity and the levels, and our own scripts find the band edges among them.", "caveats": ["This hybrid has no fitted number, but its authors chose r²SCAN as its base by agreement with measured band gaps, and this crystal may have been among those compared."]}, "structure": {"origin_choice": 2, "cell": {"a": 5.765, "b": 12.811, "c": 21.943}, "sites": [["K", "16g", 0.125, 0.125, 0.443], ["Ag", "8a", 0.125, 0.125, 0.125], ["V", "8b", 0.125, 0.125, 0.625], ["S", "32h", 0.0787, 0.2733, 0.9332]], "relaxed_in": "r²SCAN+rVV10", "starting_structure": "a measured one from the Crystallography Open Database"}, "values": {"band_gap_by_DD-r²SCANH_in_eV": 2.99, "excess_of_the_least_direct_gap_over_the_band_gap_by_DD-r²SCANH_in_eV": 0.07, "electronic_permittivity_by_r²SCAN": 4.61}, "notes_on_the_results": {"notes": ["The DFT code calculated the crystal as relaxed in r²SCAN+rVV10, with no atom moved, in the dielectric-dependent hybrid DD-r²SCANH, which here is r²SCAN with 21.7% exact exchange at every range.", "That share is the inverse of the electronic permittivity, which by perturbation theory in r²SCAN is 4.61, the mean of the principal values 4.00, 4.28 and 5.55.", "Band gap in DD-r²SCANH, with spin–orbit coupling: 2.99 eV, indirect, from a point near k = (0.49, 0, 0) to the zone-boundary point k = (0, 0, 1). The least direct gap is 3.06 eV, at a point near k = (0.49, 0, 0). Without the coupling the band gap is the same. The change that the coupling makes was found on a coarser k-mesh. Here k is in the reciprocal axes of the conventional cell."]}, "run_times": {"this_calculation": ["r²SCAN DFPT permittivity and Born charges with their ground state (16 atoms, 48 k-points, further k-points of its own for the field's response): 17 s on 16 vCPUs (Intel Xeon).", "r²SCAN-based global hybrid single point with band energies, 2 runs (16 atoms, bands at 5 k-points): 61 s (15 k-points) and 2.7 min (45 k-points) on 16 vCPUs (AMD EPYC).", "r²SCAN+SOC single point with band energies (16 atoms, 20 k-points, with a search for the band edges over many further k-points): 19 s on 16 vCPUs (Intel Xeon).", "r²SCAN-based global hybrid+SOC single point with band energies, 2 runs (16 atoms, 15 k-points): 2.3 min (bands at 1 k-point) and 2.4 min (bands at 2 k-points) on 32 vCPUs (AMD EPYC).", "Together these used 3.7 vCPU-hours."]}}